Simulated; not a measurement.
{"formula": "BaYCuO3", "space_group": "Cmcm", "property": "spin–orbit splittings at the band edges", "method": {"name": "r²SCAN with spin–orbit coupling", "program": "dft", "known_error": "In our tests on 11 semiconductors with no atom heavier than tellurium, r²SCAN's split-off energies were typically 5% under the measured ones (in Carrier and Wei, arXiv:cond-mat/0403409), while its gaps are usually too narrow, and its spin splittings have had only one test against measurement (Sakano et al., arXiv:1205.3005)."}, "notes": ["The bands, and so the gap, were made self-consistent with spin–orbit coupling, with no atom moved.", "The crystal has an inversion, which with time reversal keeps every level twofold, so no band's spins are split.", "Coordinates of k are in the reciprocal axes of the conventional cell.", "The remaining notes are on the crystal's structure and ground state.", "r²SCAN binds monovalent Cu in oxides too weakly against divalent Cu and the metal, by about 0.1 eV for each Cu atom in our test against measurement. So it makes Cu₂O unstable against CuO and Cu, though the real one is stable.", "r²SCAN puts Cu's and Ag's filled d levels too high, so such a compound's gap is typically 0.8 to 1.5 eV too narrow, and can close."], "structure": {"cell": {"a": 3.701, "b": 13.165, "c": 8.389}, "sites": [["Ba", "4c", 0, 0.3061, 0.25], ["Y", "4a", 0, 0, 0], ["Cu", "4c", 0, 0.606, 0.25], ["O", "4c", 0, 0.9373, 0.25], ["O", "8f", 0, 0.3902, 0.5354]], "relaxed_in": "r²SCAN", "starting_structure": "a calculated one from the Alexandria database"}, "values": {"r²SCAN_gap_without_the_coupling_eV": 3.19, "r²SCAN_gap_with_the_coupling_eV": 3.18, "valence_top_at": "near k = (0.11, 0, 0)", "conduction_bottom_at": "zone-boundary point k = (0.5, 0.5, 0)", "valence_spin_splitting_meV": 0, "valence_spin_splitting_coefficient_α_eV_Å": 0, "conduction_spin_splitting_meV": 0, "conduction_spin_splitting_coefficient_α_eV_Å": 0}, "ground_state": {"method": "r²SCAN", "program": "dft", "energy_above_hull_meV_per_atom": 83, "magnetic_order": "none"}, "notes_on_the_results": {"notes": ["Without the coupling, neither edge is a threefold level that lies clear of the other bands, so no split-off energy is given."]}, "run_times": {"this_property": ["r²SCAN+SOC single point with band energies (12 atoms, 48 k-points, with a search for the band edges over many further k-points): 13 s on 16 vCPUs (AMD EPYC)."]}}